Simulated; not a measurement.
{"formula": "Y6Fe2Ga", "space_group": "Immm", "property": "magnetic ground state among collinear orders", "method": {"name": "r²SCAN", "program": "dft", "known_error": "On metals of V to Ni other than oxides and halides in our tests, it told rightly whether a magnet has a net moment or is an antiferromagnet in 82 of 96, made strong magnets' net moments 14% too large on average, and gave moments to 13 of 22 that have no magnetic order. Its competing phases and elements may have used any of our builds. Put on one zero, their energies agreed within 0.13 meV per atom in nine of ten, but about one magnetic run in fifty ended in another state."}, "notes": ["The moments are spins alone, and a site's is that within a sphere whose radius is about 0.4 of its atom's shortest bond.", "A label such as Y1 counts that element's sites, in the structure's order.", "r²SCAN puts the magnetic metals Cr, Fe and Co too low in energy beside many of their compounds, so one that has been made can seem unstable, most of all where that element is among its competing phases.", "Plain r²SCAN's moments in the antiferromagnetic metals that we tested were about right where the measured ones are large, but 1 to 2 μB too high where those are about 2 μB or less. Plain r²SCAN also gives moments, small or large, to many metals that have no magnetic order."], "caution": "Some of these results are doubtful; see the notes after them.", "structure": {"cell": {"a": 9.533, "b": 9.635, "c": 9.996}, "sites": [["Y", "8l", 0, 0.2993, 0.2362], ["Y", "8m", 0.2031, 0, 0.1819], ["Y", "8n", 0.2762, 0.3179, 0], ["Fe", "4g", 0, 0.12, 0], ["Fe", "4i", 0, 0, 0.3906], ["Ga", "2b", 0, 0.5, 0.5], ["Ga", "2d", 0.5, 0, 0.5]], "relaxed_in": "r²SCAN", "starting_structure": "a calculated one from the Alexandria database"}, "values": {"magnetic_order": "antiferromagnetic", "kind_of_order_is_decided_in_this_method": true, "net_moment_μB_per_formula_unit": 0.0, "site_moments_μB": {"Y1": [0.19, -0.19], "Y2": [0.21, -0.21], "Y3": [0.1, -0.1], "Fe1": [2.38, -2.38], "Fe2": [2.23, -2.23]}, "list_of_orders": [{"order": "spins opposed in none of the Fe2–Fe2 pairs at 2.20 Å, none of the Fe1–Fe1 pairs at 2.31 Å, none of the Fe1–Fe2 pairs at 4.04 Å, half at 6.14 Å and none at 6.18 Å", "energy_meV_per_magnetic_atom": -2.8}, {"order": "the ground state's order (spins opposed in none of the Fe2–Fe2 pairs at 2.20 Å, none of the Fe1–Fe1 pairs at 2.31 Å, none of the Fe1–Fe2 pairs at 4.04 Å, all at 6.14 Å and none at 6.18 Å)", "energy_meV_per_magnetic_atom": -1.0}, {"order": "parallel spins", "energy_meV_per_magnetic_atom": 0}, {"order": "spins opposed in all of the Fe2–Fe2 pairs at 2.20 Å, none of the Fe1–Fe1 pairs at 2.31 Å, none of the Fe1–Fe2 pairs at 4.04 Å, half at 6.14 Å and all at 6.18 Å", "energy_meV_per_magnetic_atom": 139}]}, "ground_state": {"method": "r²SCAN", "program": "dft", "energy_above_hull_meV_per_atom": 67}, "notes_on_the_results": {"notes": ["By their coarse meshes of k-points, the list's energies can be several meV off.", "Spins are parallel out to 4.07 Å, and opposed in all of the Fe1–Fe2 pairs at 6.11 Å and in none at 6.20 Å. The spins form alternating (100) layers, 4.8 Å apart.", "This is the lowest state found from 25 collinear starts. The list's distances and energies, per Fe, are from rougher runs with fewer k-points, on the structure relaxed from parallel spins. With the two compared states relaxed and with the full k-points, this state lies 6.9 meV per Fe below parallel spins. The order that is lowest in the list ends 1.7 meV per Fe above this one. The list leaves out further states, from +53 up."]}}